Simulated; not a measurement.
{"formula": "Gd2W2O9", "space_group": "P-1", "property": "magnetic ordering temperature, exchange couplings and magnons", "method": {"name": "r²SCAN fit to collinear orders' energies, with a classical Monte Carlo", "program": "The DFT code and UppASD 6.0.2", "known_error": "Our tests had too few crystals with such spins to give its error."}, "notes": ["These values belong to the calculated collinear order, which may well not be the real one, and another order would have others.", "The couplings are from the energies of collinear orders, with the relaxed crystal held. 13 runs were made, in cells of up to 52 atoms. The k-meshes have 18 to 36 points.", "The model leaves out anisotropy, which can hold a collinear order against a small gain.", "The Curie–Weiss temperature is much rougher than an ordering temperature, and can have the wrong sign where couplings compete.", "A coupling's neighbours are the number of such pairs that an atom of its first site has, on average.", "With the same couplings, quantum spins S would have mean-field and Curie–Weiss temperatures (S + 1)/S times as large as these classical ones.", "The model leaves out the spins' dipolar energy, which matters where they order at a few kelvin.", "An element's sites are numbered as they come in the structure.", "The values leave out spin–orbit coupling.", "The remaining notes are on the crystal's structure and ground state.", "In a wide-gap oxide of Ti, V, Nb, Ta, Mo or W, the gap in r²SCAN is typically 0 to 15% below the measured edge of absorption, by our tests.", "r²SCAN can choose the wrong magnetic order, or give one to a crystal that really has none."], "caution": "Some of these results are doubtful; see the notes after them.", "values": {"neel_temperature_K": null, "mean_field_temperature_K": null, "curie_weiss_temperature_K": -0.69, "model_keeps_the_order": false, "magnon_bandwidth_meV": null, "mean_spins_with_what_they_induce_μB": {"Gd1": 7.0, "Gd2": 7.0}, "chief_couplings": [{"pair": "Gd1–Gd2", "distance_Å": 3.75, "neighbours": 1, "spins": "opposed", "J_meV": -0.18}, {"pair": "Gd1–Gd2", "distance_Å": 3.83, "neighbours": 1, "spins": "opposed", "J_meV": -0.13}, {"pair": "Gd1–Gd2", "distance_Å": 4.44, "neighbours": 1, "spins": "parallel", "J_meV": 0.11}, {"pair": "Gd2–Gd2", "distance_Å": 3.85, "neighbours": 1, "spins": "opposed", "J_meV": -0.12}, {"pair": "Gd1–Gd1", "distance_Å": 4.05, "neighbours": 1, "spins": "opposed", "J_meV": -0.11}, {"pair": "Gd1–Gd1", "distance_Å": 4.24, "neighbours": 1, "spins": "opposed", "J_meV": 0.27}]}, "structure": {"cell": {"a": 6.753, "b": 7.064, "c": 7.338, "alpha": 71, "beta": 84.47, "gamma": 82.85}, "sites": [["Gd", "2i", 0.1161, 0.283, 0.3842], ["Gd", "2i", 0.3503, 0.7382, 0.8437], ["W", "2i", 0.2262, 0.2657, 0.945], ["W", "2i", 0.3421, 0.7939, 0.3635], ["O", "2i", 0.0017, 0.7591, 0.9049], ["O", "2i", 0.1399, 0.6444, 0.3722], ["O", "2i", 0.1706, 0.4888, 0.7476], ["O", "2i", 0.184, 0.9085, 0.5404], ["O", "2i", 0.2339, 0.0611, 0.8499], ["O", "2i", 0.3157, 0.4285, 0.0892], ["O", "2i", 0.3519, 0.0662, 0.2165], ["O", "2i", 0.4633, 0.3007, 0.4689], ["O", "2i", 0.4694, 0.738, 0.1432]], "relaxed_in": "r²SCAN", "starting_structure": "a calculated one from the Materials Project"}, "ground_state": {"method": "r²SCAN", "program": "dft", "energy_above_hull_meV_per_atom": 22, "magnetic_order": "antiferromagnetic", "kind_of_order_is_decided_in_this_method": false}, "notes_on_the_results": {"notes": ["They are fitted to E = −Σ J e·e over pairs of unit vectors, so a positive J favours parallel spins. There are 7 couplings, out to 4.5 Å, which take in those of longer bonds. Of the couplings, 1 is too small to tell from none, and taken as none. The fit misses the energies by 0.01 meV per spin, where those energies span 0.44 meV per spin.", "All of one atom's couplings add up to: Gd1 +0.26, Gd2 +0.54 meV. In such a sum each counts as positive where it favours this order. In the model, parallel spins lie 0.29 meV per spin above this order, with the structure held.", "Cooled in UppASD, the model ends in a spiral or canted state, 0.03 meV per spin below this order. That gain is 14.0% of the cooled state's energy. In that state the Gd1–Gd1 pairs at 4.24 Å that are opposed in this order have a mean cosine of +0.56, and the Gd1–Gd2 pairs at 4.44 Å that are parallel in this order have a mean cosine of −0.05.", "In a classical Monte Carlo (UppASD) the cooled state orders at 0.70 K, against 1.9 K in mean field. Since that state isn't the collinear order that was calculated, neither of its temperatures is given as a value.", "The remaining notes are on the crystal's structure and ground state.", "The crystal lies 22 meV per atom above another structure of this formula, one from the Materials Project in space group P2_1/c.", "The magnetic order is undecided, since the lowest states are too close to rank with confidence."]}, "run_times": {"this_property": ["r²SCAN single point, 13 runs (spin-polarised): from 17 s (26 atoms, 36 k-points) to 33 s (52 atoms, 18 k-points) on 16 vCPUs (AMD EPYC), summing to 5.6 min.", "UppASD, classical Heisenberg Monte Carlo temperature scan with the model's ground state (4 spins and 9 couplings per cell, supercells of some thousands of spins): 28 s on 16 vCPUs (AMD EPYC).", "Together these used 98 vCPU-minutes."]}}